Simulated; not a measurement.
{"formula": "Sr2IrZn3Sn4", "space_group": "P-4m2", "property": "Bader charges", "method": {"name": "r²SCAN, with Bader's analysis of the density", "program": "our DFT code", "known_error": "In our tests on over 100 crystals, our DFT code's and VASP's mean charges of an element differed by 0.01 e in the median, and by about 0.3 e at most, in perchlorates, where our DFT code's match a calculation with all the electrons."}, "notes": ["Sites are numbered by element in the order of the structure's list, and are given only where an element's atoms differ by 0.05 e or more.", "A Bader charge is not an oxidation state: in a salt it's usually smaller, and in an alloy it also counts how the atoms share the space.", "Our own script averages the atoms' charges, and gives any maximum of the density on a bond between two like atoms of a non-metal or metalloid to those atoms.", "Electrons between the atoms, as in an electride, count as an atom's unless the density has a maximum there.", "The values leave out spin–orbit coupling."], "values": {"mean_charges_e": {"Sr": 1.4, "Ir": -1.28, "Zn": -0.15, "Sn": -0.27}, "charges_of_unlike_sites_e": {"Zn1": 0.03, "Zn2": -0.24, "Sn1": -0.37, "Sn2": -0.37, "Sn3": -0.17}, "mean_basin_volumes_Å3": {"Sr": 20.1, "Ir": 27.8, "Zn": 19.3, "Sn": 27.8}}, "structure": {"cell": {"a": 4.616, "c": 11.133}, "sites": [["Sr", "2g", 0, 0.5, 0.2374], ["Ir", "1a", 0, 0, 0], ["Zn", "1b", 0.5, 0.5, 0], ["Zn", "2g", 0, 0.5, 0.6395], ["Sn", "1c", 0.5, 0.5, 0.5], ["Sn", "1d", 0, 0, 0.5], ["Sn", "2g", 0, 0.5, 0.8773]], "relaxed_in": "r²SCAN", "starting_structure": "a calculated one from the Alexandria database"}, "ground_state": {"method": "r²SCAN", "program": "our DFT code", "energy_above_hull_meV_per_atom": 110, "magnetic_order": "none"}, "run_times": {"this_property": ["Our DFT code, r²SCAN single point with Bader charges (10 atoms, 384 k-points): 64 s on 4 vCPUs (Intel Xeon)."]}}